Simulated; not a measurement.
{"formula": "YSc3C2Te2", "space_group": "P3m1", "property": "plasma frequency and Fermi velocity", "method": {"name": "r²SCAN", "program": "The DFT code and BoltzTraP2 26.3.1", "known_error": "In our tests on 28 metals, its plasma frequencies missed the measured ones by 13% in the median and were mostly too high, most of all in the magnets Fe and FeSn, at 1.7 and 2.6 times the measured."}, "notes": ["BoltzTraP2 interpolated the bands from 3120 irreducible k-points. The sums over the Fermi surface are at 300 K, without spin–orbit coupling. The plasma frequency is Drude's, unscreened. All electrons are taken to have one mean free path λ, which isn't calculated. Correlations that make electrons heavier are left out."], "structure": {"cell": {"a": 3.663, "c": 13.293}, "sites": [["Y", "1a", 0, 0, 0], ["Sc", "1a", 0, 0, 0.325], ["Sc", "1b", "1/3", "2/3", 0.5014], ["Sc", "1b", "1/3", "2/3", 0.8111], ["C", "1c", "2/3", "1/3", 0.4134], ["C", "1c", "2/3", "1/3", 0.9005], ["Te", "1a", 0, 0, 0.6564], ["Te", "1b", "1/3", "2/3", 0.1712]], "relaxed_in": "r²SCAN", "starting_structure": "a calculated one from the Open Quantum Materials Database"}, "values": {"plasma_frequency_eV": 2.31, "rms_fermi_velocity_1e5_m_per_s": 4.81, "resistivity_times_mean_free_path_1e-16_ohm_m2": 48.0, "lowest_plasma_frequency_eV": 1.13, "highest_plasma_frequency_eV": 2.71, "resistivity_times_mean_free_path_along_best_axis_1e-16_ohm_m2": 35.6, "resistivity_times_mean_free_path_along_worst_axis_1e-16_ohm_m2": 159}, "ground_state": {"method": "r²SCAN", "program": "dft", "energy_above_hull_meV_per_atom": 48, "magnetic_order": "none"}, "notes_on_the_results": {"notes": ["The plasma frequency is 2.71 eV in the ab plane and 1.13 along c, with a root mean square of 2.31. On their own k-mesh, these sums have 0.17 states per eV and atom at the Fermi level.", "The resistivity times λ is 35.6 × 10⁻¹⁶ Ω m² in the ab plane and 159 along c, with a harmonic mean of 48.0."]}, "run_times": {"this_property": ["r²SCAN single point with band energies (8 atoms, 324 k-points, bands at 77 k-points): 16 s on 4 vCPUs (AMD EPYC).", "r²SCAN single point with band energies, 9 runs (8 atoms, 324 k-points): from 9 s (bands at 165 k-points) to 36 s (bands at 1,560 k-points) on 16 vCPUs (AMD EPYC), summing to 3.0 min.", "BoltzTraP2, band interpolation and Boltzmann transport, 5 runs (8 atoms, 6 bands): from 3 s (165 irreducible k-points) to 74 s (3,120 irreducible k-points) on 4 vCPUs (AMD EPYC), summing to 96 s.", "Together these used 55 vCPU-minutes."]}}